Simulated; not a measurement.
{"formula": "Ag2NiPdO4", "space_group": "P2/m", "property": "magnetic ground state among collinear orders", "method": {"name": "r²SCAN+U (U = 2.4 eV on Ni)", "program": "dft", "known_error": "On oxides and halides with a U in our tests, it told rightly whether a magnet has a net moment or is an antiferromagnet in 158 of 184, missed measured ordered moments by 0.3 μB on average, and gave an order to 10 of 11 that really have none. Its competing phases and elements may have used one too. Put on one zero, their energies agreed within 0.13 meV per atom in nine of ten, but about one magnetic run in fifty ended in another state."}, "notes": ["The moments are spins alone, and a site's is that within a sphere whose radius is about 0.4 of its atom's shortest bond.", "A label such as O2 counts that element's sites, in the structure's order."], "caution": "Some of these results are doubtful; see the notes after them.", "structure": {"cell": {"a": 5.28, "b": 3.045, "c": 6.454, "beta": 106.17}, "sites": [["Ag", "1a", 0, 0, 0], ["Ag", "1e", 0.5, 0.5, 0], ["Ni", "1f", 0, 0.5, 0.5], ["Pd", "1g", 0.5, 0, 0.5], ["O", "2m", 0.1158, 0, 0.3347], ["O", "2n", 0.3975, 0.5, 0.664]], "relaxed_in": "r²SCAN+U (U = 2.4 eV on Ni)", "starting_structure": "a calculated one, made by putting other elements into a structure from the Materials Project or the Crystallography Open Database and relaxing it with the learned potential PET-OMat"}, "values": {"magnetic_order": "antiferromagnetic", "kind_of_order_is_decided_in_this_method": true, "net_moment_μB_per_formula_unit": 0.0, "site_moments_μB": {"Ni": [1.67, -1.67], "O2": [0.04, -0.04]}, "list_of_orders": [{"order": "the ground state's order (spins opposed in all of the Ni–Ni pairs at 3.04 Å, none at 5.29 Å and all at 6.46 Å)", "energy_meV_per_magnetic_atom": -6.4}, {"order": "spins opposed in all of the Ni–Ni pairs at 3.04 Å, all at 5.29 Å and all at 6.46 Å", "energy_meV_per_magnetic_atom": -4.8}, {"order": "spins opposed in none of the Ni–Ni pairs at 3.04 Å, none at 5.29 Å and all at 6.46 Å", "energy_meV_per_magnetic_atom": -1.8}, {"order": "spins opposed in all of the Ni–Ni pairs at 3.04 Å, all at 5.29 Å and none at 6.46 Å", "energy_meV_per_magnetic_atom": -1.2}, {"order": "parallel spins", "energy_meV_per_magnetic_atom": 0}]}, "ground_state": {"method": "r²SCAN+U", "program": "dft", "energy_above_hull_meV_per_atom": 0}, "notes_on_the_results": {"notes": ["By their coarse meshes of k-points, the list's energies can be several meV off.", "Spins are opposed in all of the Ni–Ni pairs at 3.04 Å. The spins form alternating (011) layers, 2.7 Å apart.", "This is the lowest state found from 13 collinear starts. The list's distances and energies, per Ni, are from rougher runs with fewer k-points, on the structure relaxed from parallel spins. With the two compared states relaxed and with the full k-points, this state lies 6.6 meV per Ni below parallel spins. The list leaves out the state without moments, which lies at +1874.", "The electrons with a U may settle in several states, and this is the lowest that a search found in this cell.", "The crystal comes out as a metal with its U, which suits insulators: a U favours moments, and an order of charges or orbitals that would open a gap can be missed."]}}